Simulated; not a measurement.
{"series": "CHCHC(C)O* + O* → CCHC(C)O* + OH*, on the clean faces of conductors", "what_changes": "the face", "about": "These values are gathered from the members' own records, and the series may have further members that aren't given here. A pair of members is compared in the methods that have both. The methods disagree on it if two put it in opposite orders, each by more than any stated margin, and it's otherwise too close to tell if one is within that margin. Signs are counted likewise. A percentage is null where the mean size is within the margin. Agreement between methods doesn't show that they're right.", "quantities": [{"quantity": "the reaction's energy, in eV", "methods_and_checks": ["Plane-wave PAW DFT. rev-vdW-DF2 made the structures and vibrations, from starts that learned potentials proposed, and r²SCAN+rVV10, optB88-vdW and RPBE are single points on those structures. optB88-vdW is close kin to rev-vdW-DF2, so their agreement shows little, and RPBE has no dispersion, so it binds large fragments too weakly. A star marks what is adsorbed. Each fragment is alone in its cell on a clean face, where a film that grows is crowded and rough. Energies are electronic, with no zero-point energy unless they say so. Against 9 binding energies of H, O and small molecules on Ru, Rh and Ir, derived from measurements, the mean absolute error was 0.33 eV (29% of the mean size) in rev-vdW-DF2, 0.49 (43%) in r²SCAN+rVV10, 0.33 (29%) in optB88-vdW and 0.29 (25%) in RPBE. In rev-vdW-DF2, all of them were too strong. RPBE's error is mostly that of NH₃ and two alkanes, which it binds too weakly or not at all. In rev-vdW-DF2, 7 differences between them of over 0.2 eV (0.61 on average) were 25% off, and 100% had the right sign. So rev-vdW-DF2 missed our pass mark (0.2 eV and 25%, with differences under 50% off and 85% right in sign). Trends between faces are barely tested. No measured case had a halogen, a precursor or a large ligand, or was on Mo or a compound."], "members": [{"member": "Mo(321)", "rev-vdW-DF2": 0.45, "r²SCAN+rVV10": 0.44, "optB88-vdW": 0.44, "RPBE": 0.29}, {"member": "Ru(10-15)", "rev-vdW-DF2": 0.03, "r²SCAN+rVV10": 0.02, "optB88-vdW": 0.06, "RPBE": -0.05}], "agreement": {"margin": 0.05, "all methods but RPBE": {"on_each_member's_sign": {"agree": 1, "disagree": 0, "too_close_to_tell": 1}, "on_each_pair's_order": {"agree": 1, "disagree": 0}}, "all methods": {"on_each_member's_sign": {"agree": 1, "disagree": 0, "too_close_to_tell": 1}, "on_each_pair's_order": {"agree": 1, "disagree": 0}}, "r²SCAN+rVV10 against rev-vdW-DF2": {"on_each_member's_sign": {"agree": 1, "disagree": 0, "too_close_to_tell": 1}, "on_each_pair's_order": {"agree": 1, "disagree": 0}, "mean_difference": -0.01, "mean_absolute_difference_as_percent_of_the_mean_size": 4.2, "mean_absolute_difference_in_changes_between_members_as_percent_of_their_mean_size": 0.0}, "optB88-vdW against rev-vdW-DF2": {"on_each_member's_sign": {"agree": 1, "disagree": 0, "too_close_to_tell": 1}, "on_each_pair's_order": {"agree": 1, "disagree": 0}, "mean_difference": 0.01, "mean_absolute_difference_as_percent_of_the_mean_size": 8.3, "mean_absolute_difference_in_changes_between_members_as_percent_of_their_mean_size": 9.5}, "RPBE against rev-vdW-DF2": {"on_each_member's_sign": {"agree": 1, "disagree": 0, "too_close_to_tell": 1}, "on_each_pair's_order": {"agree": 1, "disagree": 0}, "mean_difference": -0.12, "mean_absolute_difference_as_percent_of_the_mean_size": 50.0, "mean_absolute_difference_in_changes_between_members_as_percent_of_their_mean_size": 19.0}}}, {"quantity": "the barrier, as the rise from the reactants to the highest of them, the top and the products, in eV", "methods_and_checks": ["Plane-wave PAW DFT. rev-vdW-DF2 made the structures and vibrations, from starts that learned potentials proposed, and r²SCAN+rVV10, optB88-vdW and RPBE are single points on those structures. optB88-vdW is close kin to rev-vdW-DF2, so their agreement shows little, and RPBE has no dispersion, so it binds large fragments too weakly. A star marks what is adsorbed. Each fragment is alone in its cell on a clean face, where a film that grows is crowded and rough. Energies are electronic, with no zero-point energy unless they say so. Against 15 barriers of small molecules on Ru, Rh, Ir and NiAl, derived from measurements (three are those of functionals that match molecular beams, one of them RPBE), the mean absolute error was 0.41 eV (46% of the mean size) in rev-vdW-DF2, 0.50 (55%) in r²SCAN+rVV10, 0.35 (39%) in optB88-vdW and 0.16 (18%) in RPBE. On average rev-vdW-DF2 put the 7 from the gas 0.56 eV (77%) too low, the 5 splittings on the surface 0.29 eV (31%) too low and the 3 recombinations 0.28 eV (22%) too high. In rev-vdW-DF2, 29 differences between them of over 0.2 eV (0.87 on average) were 58% off, and 86% had the right sign. So rev-vdW-DF2 missed our pass mark (0.2 eV and 25%, with differences under 50% off and 85% right in sign). RPBE met it. Trends between faces are barely tested. No measured case had a halogen, a precursor or a large ligand, or was on Mo or a silicide."], "members": [{"member": "Mo(321)", "rev-vdW-DF2": 1.26, "r²SCAN+rVV10": 1.3, "optB88-vdW": 1.32, "RPBE": 1.28}, {"member": "Ru(10-15)", "rev-vdW-DF2": 1.29, "r²SCAN+rVV10": 1.36, "optB88-vdW": 1.33, "RPBE": 1.3}], "agreement": {"margin": 0.05, "all methods but RPBE": {"on_each_member's_sign": {"agree": 2, "disagree": 0}, "on_each_pair's_order": {"agree": 0, "disagree": 0, "too_close_to_tell": 1}}, "all methods": {"on_each_member's_sign": {"agree": 2, "disagree": 0}, "on_each_pair's_order": {"agree": 0, "disagree": 0, "too_close_to_tell": 1}}, "r²SCAN+rVV10 against rev-vdW-DF2": {"on_each_member's_sign": {"agree": 2, "disagree": 0}, "on_each_pair's_order": {"agree": 0, "disagree": 0, "too_close_to_tell": 1}, "mean_difference": 0.055, "mean_absolute_difference_as_percent_of_the_mean_size": 4.3, "mean_absolute_difference_in_changes_between_members_as_percent_of_their_mean_size": null}, "optB88-vdW against rev-vdW-DF2": {"on_each_member's_sign": {"agree": 2, "disagree": 0}, "on_each_pair's_order": {"agree": 0, "disagree": 0, "too_close_to_tell": 1}, "mean_difference": 0.05, "mean_absolute_difference_as_percent_of_the_mean_size": 3.9, "mean_absolute_difference_in_changes_between_members_as_percent_of_their_mean_size": null}, "RPBE against rev-vdW-DF2": {"on_each_member's_sign": {"agree": 2, "disagree": 0}, "on_each_pair's_order": {"agree": 0, "disagree": 0, "too_close_to_tell": 1}, "mean_difference": 0.015, "mean_absolute_difference_as_percent_of_the_mean_size": 1.2, "mean_absolute_difference_in_changes_between_members_as_percent_of_their_mean_size": null}}}]}